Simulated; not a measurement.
{"material": "amorphous SiO₂/largely crystalline HfO₂ with an oxide layer of 75% Ge and 25% Zr", "family": "dipole layers between amorphous silica and largely crystalline hafnia", "design": {"dopant": "Zr", "codopant": "Ge", "share": 75}, "added_cations_1e14_per_cm2": {"Ge": 5.44, "Zr": 1.81}, "method": "Learned potentials made this structure. NEP89 quenched the two films, and PET-MAD relaxed them, and then, with every mass set to 25 u, melted the middle of the stack at 5000 K, held it at 3200 K for 4.5 ps, cooled it to 1400 K in 9 ps and then to 100 K, and relaxed it. r²SCAN at 500 eV (PAW, Γ point, dipole correction) then relaxed it for up to 12 steps, towards 0.12 eV/Å. Atoms tagged 0 stayed where the potentials put them, and those tagged 2 moved as one body. The undoped stacks' and crystalline oxides' values were calculated beforehand in the DFT code, with the same PAW files. A threshold shift is the vacuum step of a blank, which is the same stack with a layer of HfO₂, less this stack's.", "check_against_measurements": "This method missed its check: for six elements, differences between mean shifts were 0.32 V off, where 0.25 was allowed and predicting no change gives 0.44. That supports a large change's direction, and not its size. The other quantities are unchecked. No measured shift was compared for Ge. No measured shift was compared for Zr.", "limits": "There is no silicon channel, gate metal or fixed charge, and the layer was put at the interface by hand. The potentials have no explicit long-range electrostatics. PET-MAD's energies favour large dipoles more than r²SCAN's do, so it probably exaggerates differences between layers. The slab's free faces can set its gap. The melt's height is fixed by an assumed volume for each oxide, which the added thickness mostly repeats.", "note": "This is one small glass. Its step scatters from glass to glass by 0.6 to 1.2 V, depending on the layer, so only the mean of many is a prediction. A state's shares are as the DFT code divides it among the atoms, and another division would give other shares.", "zero_of_the_shifts": "The blank only adds HfO₂ to HfO₂, which should shift nothing, yet its vacuum step lies 0.26 ± 0.05 V from that of the stack with no layer, for an unknown cause. So the zero of these shifts is unsure by about that much, and those from the blank were mostly more negative than the measured ones. This layer's mean shift is negative from the blank and positive from the stack with no layer, so the calculation doesn't show which way it moves a threshold.", "threshold_shift_of_all_cells_V": {"mean": -0.076, "standard_error": 0.07, "cells": 124, "mean_from_the_stack_with_no_layer": 0.179}, "r2SCAN": {"vacuum_step_hafnia_less_silica_eV": -0.771, "slab_gap_eV": 3.652, "highest_filled_state_shares": {"O": 0.95, "Si": 0.0, "Hf": 0.05, "Ge": 0.0, "Zr": 0.0}, "lowest_empty_state_shares": {"O": 0.57, "Si": 0.04, "Hf": 0.08, "Ge": 0.22, "Zr": 0.09}, "threshold_shift_V": -0.904, "largest_force_left_eV_per_angstrom": 1.125, "dopants": {"Ge": {"effective_coordination_number": 4.13, "oxygen_bond_angstrom": 1.771, "share_of_its_oxygens_on_Si": 0.38, "share_of_its_oxygens_on_Hf": 0.43}, "Zr": {"effective_coordination_number": 5.46, "oxygen_bond_angstrom": 2.086, "share_of_its_oxygens_on_Si": 0.42, "share_of_its_oxygens_on_Hf": 0.58}}, "Si_O_Si_bridges": 42, "oxygens_on_one_Si": 12, "O_O_bonds": 0}, "structure_from_the_learned_potentials": {"cell_angstrom": [10.5, 10.5, 29.0], "elements": "O O O Si O O O Si Si Si O O O O Si O O O O O O O O O O Si Si O O O Si Si O Si O O Si O O O Si Si Si O Si O O Si O O O O O O O O Si O Si O O Si Si O Si O Si Si O Si O O O Hf O O Hf O O Hf O O O Hf O O Hf Hf Hf O O Hf Hf O O O Hf Hf O O O O O O O Hf O Hf Hf Hf O O O O O O O Hf O O Hf O O Hf O Hf O O O Hf Hf O Hf O O O O O O O O Hf Hf O O O O Ge O Zr O O O O O O Ge O Ge O Ge Zr O O O Ge O Ge", "tags": "100111011010110110000010100110101110001000001010011100100010110000110111221221111112122221112211212222122111121212221111221121111111212112222121111111111111111111111111", "positions_angstrom": [[6.077, 1.655, 11.354], [8.244, 7.063, 5.11], [1.873, 1.411, 6.929], [2.207, 5.91, 11.672], [1.37, 6.888, 12.676], [2.345, 6.36, 10.13], [1.326, 9.439, 7.198], [7.089, 7.432, 10.176], [9.662, 2.564, 9.555], [7.905, 9.722, 8.405], [4.555, 1.841, 13.483], [9.821, 8.393, 6.388], [8.095, 2.916, 12.762], [1.179, 4.656, 11.795], [4.308, 3.884, 6.318], [2.045, 2.385, 12.551], [5.1, 4.105, 10.329], [9.495, 9.501, 8.735], [7.973, 9.884, 5.194], [5.726, 4.216, 5.595], [7.394, 2.097, 5.462], [3.8, 10.243, 7.423], [5.568, 9.995, 12.695], [7.485, 3.846, 7.511], [7.66, 6.189, 9.238], [7.238, 3.66, 5.899], [0.405, 1.994, 6.678], [0.372, 2.376, 10.6], [5.63, 6.773, 10.609], [1.698, 5.361, 7.665], [4.709, 8.63, 13.109], [2.68, 9.256, 8.046], [2.633, 3.586, 10.094], [2.647, 9.667, 11.267], [8.435, 1.739, 10.268], [7.784, 0.582, 7.524], [1.443, 4.853, 6.134], [3.001, 4.612, 5.624], [3.745, 5.576, 12.109], [8.394, 4.509, 5.12], [8.338, 4.94, 8.369], [3.43, 1.327, 7.319], [1.965, 6.646, 8.604], [0.536, 7.417, 8.661], [7.668, 1.713, 11.709], [4.382, 4.26, 7.922], [9.216, 4.116, 9.446], [0.031, 8.687, 7.791], [7.431, 8.528, 7.367], [2.394, 9.529, 9.667], [3.576, 0.506, 11.412], [5.973, 7.691, 13.335], [0.649, 3.451, 6.042], [0.347, 5.81, 5.331], [7.993, 0.431, 12.657], [4.195, 2.248, 6.231], [9.213, 5.822, 5.646], [9.158, 5.789, 7.273], [5.203, 5.386, 11.36], [9.852, 1.128, 5.798], [4.038, 8.99, 14.523], [1.579, 3.198, 11.251], [8.248, 0.815, 5.971], [3.086, 7.684, 7.985], [8.273, 8.459, 5.951], [10.147, 2.132, 8.074], [0.4, 9.418, 13.532], [4.026, 3.448, 9.29], [3.798, 1.894, 8.791], [4.917, 0.927, 12.21], [7.492, 9.668, 15.115], [6.997, 9.058, 9.618], [9.224, 1.085, 21.614], [5.301, 9.921, 22.315], [0.597, 0.502, 17.364], [4.027, 2.779, 23.513], [5.5, 6.242, 22.002], [8.204, 9.528, 18.816], [9.567, 8.014, 21.092], [4.256, 4.433, 19.404], [7.951, 5.056, 14.914], [5.014, 2.612, 19.824], [0.132, 10.146, 19.666], [2.92, 7.804, 23.259], [8.37, 0.877, 16.9], [1.132, 4.455, 21.82], [5.394, 2.709, 21.972], [7.854, 1.042, 23.151], [0.463, 6.451, 21.802], [5.782, 0.638, 17.805], [5.39, 4.137, 17.538], [9.339, 0.946, 18.711], [2.68, 4.458, 23.122], [3.481, 9.759, 23.708], [8.979, 3.864, 21.311], [2.683, 9.679, 16.727], [0.062, 2.653, 22.079], [4.411, 0.728, 19.347], [6.1, 8.19, 22.804], [6.949, 6.029, 23.5], [3.886, 4.362, 21.477], [6.415, 4.427, 21.595], [4.98, 6.196, 19.801], [8.814, 9.563, 23.113], [1.226, 8.399, 22.35], [3.774, 5.147, 16.222], [10.374, 2.518, 19.511], [6.991, 9.438, 17.178], [9.036, 4.054, 19.209], [8.075, 7.663, 22.674], [2.824, 4.828, 18.062], [9.223, 2.712, 23.632], [9.792, 2.79, 15.191], [1.549, 2.788, 23.685], [1.651, 6.213, 23.563], [1.204, 0.796, 22.144], [7.833, 2.326, 19.001], [1.348, 9.235, 18.34], [5.374, 6.135, 15.816], [7.619, 5.61, 18.833], [10.312, 9.892, 21.551], [3.954, 7.832, 21.601], [2.904, 9.817, 19.47], [6.674, 2.397, 17.26], [6.238, 0.099, 23.89], [8.547, 7.388, 19.287], [7.268, 7.145, 20.912], [10.416, 4.726, 17.5], [2.583, 7.596, 18.216], [4.208, 8.077, 19.421], [1.175, 6.1, 18.588], [5.331, 9.638, 20.21], [7.986, 4.355, 22.998], [0.048, 5.653, 14.982], [6.517, 0.98, 21.586], [1.931, 6.416, 20.358], [9.992, 5.822, 19.865], [6.748, 2.794, 23.481], [9.379, 6.088, 23.01], [3.904, 0.982, 21.637], [4.105, 6.07, 23.521], [8.529, 1.218, 14.852], [2.78, 1.178, 23.283], [3.194, 1.684, 17.884], [1.237, 8.734, 14.713], [2.671, 6.723, 15.783], [7.915, 7.793, 11.508], [10.323, 6.436, 13.429], [2.195, 1.311, 15.033], [6.985, 5.736, 16.842], [6.264, 4.96, 12.508], [5.387, 8.425, 17.854], [10.109, 0.167, 14.09], [10.485, 7.755, 18.252], [7.843, 7.52, 17.175], [6.816, 2.186, 15.331], [2.179, 0.956, 16.708], [9.706, 8.185, 13.396], [7.811, 4.629, 13.195], [1.274, 9.716, 12.163], [9.61, 4.363, 15.897], [7.586, 8.932, 13.145], [3.206, 3.907, 14.845], [9.148, 5.523, 12.499], [3.577, 8.472, 11.94], [2.737, 8.404, 15.475], [8.159, 3.946, 17.069], [3.003, 2.443, 13.987]]}, "structure_after_r2SCAN": {"cell_angstrom": [10.5, 10.5, 29.0], "elements": "O O O Si O O O Si Si Si O O O O Si O O O O O O O O O O Si Si O O O Si Si O Si O O Si O O O Si Si Si O Si O O Si O O O O O O O O Si O Si O O Si Si O Si O Si Si O Si O O O Hf O O Hf O O Hf O O O Hf O O Hf Hf Hf O O Hf Hf O O O Hf Hf O O O O O O O Hf O Hf Hf Hf O O O O O O O Hf O O Hf O O Hf O Hf O O O Hf Hf O Hf O O O O O O O O Hf Hf O O O O Ge O Zr O O O O O O Ge O Ge O Ge Zr O O O Ge O Ge", "tags": "100111011010110110000010100110101110001000001010011100100010110000110111221221111112122221112211212222122111121212221111221121111111212112222121111111111111111111111111", "positions_angstrom": [[6.167, 1.632, 11.225], [8.244, 7.063, 5.11], [1.873, 1.411, 6.929], [2.355, 5.935, 11.652], [1.479, 6.968, 12.53], [2.402, 6.316, 10.092], [1.326, 9.439, 7.198], [7.135, 7.433, 10.124], [9.708, 2.581, 9.548], [7.905, 9.722, 8.405], [4.726, 1.377, 13.473], [9.821, 8.393, 6.388], [8.24, 2.932, 12.507], [1.389, 4.638, 11.906], [4.308, 3.884, 6.318], [2.478, 2.348, 12.237], [5.073, 4.067, 10.318], [9.495, 9.501, 8.735], [7.973, 9.884, 5.194], [5.726, 4.216, 5.595], [7.394, 2.097, 5.462], [3.8, 10.243, 7.423], [5.802, 9.798, 12.358], [7.485, 3.846, 7.511], [7.654, 6.181, 9.189], [7.238, 3.66, 5.899], [0.405, 1.994, 6.678], [0.386, 2.453, 10.64], [5.674, 6.781, 10.53], [1.698, 5.361, 7.665], [4.867, 8.523, 12.942], [2.68, 9.256, 8.046], [2.545, 3.674, 9.891], [2.766, 9.574, 11.221], [8.505, 1.653, 10.137], [7.784, 0.582, 7.524], [1.443, 4.853, 6.134], [3.001, 4.612, 5.624], [3.885, 5.623, 12.07], [8.394, 4.509, 5.12], [8.338, 4.94, 8.369], [3.43, 1.327, 7.319], [1.965, 6.646, 8.604], [0.536, 7.417, 8.661], [7.753, 1.68, 11.575], [4.382, 4.26, 7.922], [9.209, 4.118, 9.449], [0.031, 8.687, 7.791], [7.431, 8.528, 7.367], [2.347, 9.494, 9.65], [3.764, 0.363, 11.224], [6.134, 7.615, 13.26], [0.649, 3.451, 6.042], [0.347, 5.81, 5.331], [8.121, 0.435, 12.546], [4.195, 2.248, 6.231], [9.213, 5.822, 5.646], [9.158, 5.789, 7.273], [5.292, 5.384, 11.281], [9.852, 1.128, 5.798], [4.16, 9.126, 14.253], [1.679, 3.233, 11.174], [8.248, 0.815, 5.971], [3.086, 7.684, 7.985], [8.273, 8.459, 5.951], [10.147, 2.132, 8.074], [0.593, 9.338, 13.576], [4.003, 3.451, 9.262], [3.798, 1.894, 8.791], [5.095, 0.737, 12.035], [7.608, 9.668, 14.918], [7.0, 9.069, 9.612], [9.614, 1.07, 21.144], [5.691, 9.907, 21.845], [0.778, 0.629, 17.018], [4.417, 2.764, 23.042], [5.89, 6.227, 21.532], [8.399, 9.53, 18.529], [9.956, 7.982, 20.652], [4.561, 4.411, 18.913], [8.201, 5.077, 14.641], [5.364, 2.587, 19.359], [0.368, 10.063, 19.198], [3.31, 7.79, 22.789], [8.591, 0.914, 16.646], [1.522, 4.44, 21.349], [5.784, 2.694, 21.502], [8.244, 1.027, 22.68], [0.853, 6.436, 21.332], [5.973, 0.659, 17.45], [5.773, 4.176, 17.186], [9.56, 0.947, 18.433], [3.07, 4.443, 22.652], [3.871, 9.745, 23.237], [9.399, 3.897, 20.887], [3.019, 9.998, 16.363], [0.452, 2.638, 21.609], [4.587, 0.71, 18.968], [6.489, 8.176, 22.334], [7.339, 6.015, 23.03], [4.276, 4.347, 21.007], [6.804, 4.413, 21.125], [5.293, 6.174, 19.305], [9.204, 9.548, 22.643], [1.616, 8.385, 21.879], [4.15, 5.237, 15.713], [10.748, 2.476, 19.181], [7.115, 9.426, 16.922], [9.461, 4.05, 18.819], [8.465, 7.649, 22.204], [3.184, 4.955, 17.533], [9.613, 2.697, 23.162], [10.002, 2.792, 14.759], [1.939, 2.773, 23.214], [2.041, 6.198, 23.093], [1.594, 0.781, 21.674], [8.156, 2.393, 18.731], [1.537, 9.328, 17.758], [5.752, 6.25, 15.554], [8.084, 5.601, 18.47], [10.701, 9.877, 21.081], [4.344, 7.817, 21.131], [3.055, 9.726, 19.022], [6.941, 2.396, 17.022], [6.628, 0.084, 23.42], [8.9, 7.425, 18.864], [7.635, 7.12, 20.464], [10.828, 4.594, 17.133], [2.829, 7.708, 17.263], [4.327, 8.017, 19.001], [1.476, 6.143, 17.995], [5.525, 9.583, 19.729], [8.376, 4.341, 22.528], [0.28, 5.65, 14.773], [6.907, 0.966, 21.116], [2.396, 6.708, 19.662], [10.494, 5.803, 19.424], [7.138, 2.78, 23.01], [9.769, 6.073, 22.54], [4.294, 0.968, 21.166], [4.495, 6.055, 23.051], [8.719, 1.228, 14.616], [3.169, 1.163, 22.813], [3.35, 1.88, 17.708], [1.412, 8.742, 14.838], [3.1, 6.662, 14.935], [8.061, 7.734, 11.395], [10.464, 6.428, 13.246], [2.135, 1.874, 14.911], [7.32, 5.712, 16.533], [6.434, 4.949, 12.329], [5.468, 8.428, 17.391], [10.271, 0.102, 14.022], [10.75, 7.76, 17.743], [8.056, 7.553, 16.879], [7.043, 2.245, 15.08], [2.379, 1.171, 16.475], [9.871, 8.147, 13.363], [8.001, 4.63, 12.953], [1.489, 9.679, 12.228], [9.899, 4.293, 15.581], [7.728, 8.888, 13.037], [3.983, 3.893, 14.33], [9.344, 5.51, 12.256], [3.718, 8.349, 11.784], [3.062, 8.382, 15.387], [8.523, 3.901, 16.757], [3.35, 2.426, 13.726]]}, "run_times": ["melt and quench of 2 cells with the learned potential PET-MAD, 64 runs (168 atoms): 2,061 to 5,232 s each on 4 vCPUs (AMD EPYC, Intel Xeon).", "r²SCAN relaxation, 128 runs (168 atoms): 105 to 713 s each on 16 vCPUs (AMD EPYC, Intel Xeon).", "HSE06 single point, 3 runs (168 atoms): 410 to 518 s each on 16 vCPUs (AMD EPYC)."]}